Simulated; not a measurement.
{"molecule": "Zr(NH2)(NMe2)2", "what": "The cross section and rate for the ionisation of amidobis(dimethylamido)zirconium by electrons, with its polarisability, in the gas", "formula": "C4H14N3Zr", "ligands": {"NH2": "amido", "NMe2": "dimethylamido"}, "about": "Each species is calculated as one molecule in vacuum, in its lowest form found. Molecules are chosen to fill series, and some have never been made.", "series": ["The ions of M(NH2)(NMe2)2, in the gas", "The ions of Zr(NMe2)2X, in the gas", "The ions of Zr(NH2)X2, in the gas", "The ions of Zr(NH2)ₙ(NMe2)2, in the gas", "The ions of Zr(NH2)₃₋ₙ(NMe2)ₙ, in the gas", "The ions of Zr(NH2)(NMe2)ₙ, in the gas"], "method": {"structure": "The lowest form found of the neutral, a doublet, from starts that the learned potential OrbMol-v2 proposed. It was relaxed in ωB97X-D3(BJ), in PySCF.", "cross_section": "The binary-encounter-Bethe (BEB) model of Kim and Rudd (Phys. Rev. A 50, 3954), a formula with no fitted constant, on the binding and kinetic energies of Hartree–Fock orbitals from PySCF 2.15.1. Those are in def2-TZVP. The level with the largest share (100%) of the orbital that ωB97X-D3(BJ)'s ion lacks is moved to ωB97M-V's vertical ionisation energy, as is any that lies above that, and the others keep Hartree–Fock's energies, which are often too deep. The rates depend strongly on those levels, so they're rougher than the peak. It's the total over all the ions that a collision gives, but leaves out excitation followed by autoionisation. Orbitals of like energies are listed together. Atoms beyond Ne have that basis uncontracted, and SBKJC core potentials, after Huo and Kim (Chem. Phys. Lett. 319, 576). Ionisation from those cores is left out.", "on_G₀W₀'s_levels": "The same sum, on ωB97X-D3(BJ)'s orbitals in that basis, with their binding energies from PySCF's G₀W₀ (density-fitted, by analytic continuation), and with no level moved. Each estimates a band of the photoelectron spectrum, without spin–orbit coupling, though beyond about 20 eV a real band often breaks up into satellites. Levels that DFT puts deeper than 40 eV only keep DFT's energies, and are marked so. A level's make-up is Löwdin's, in the free atoms' orbitals. Each spin has levels of its own, which only roughly stand for the ion's multiplets.", "dipole_and_polarisability": "ωB97M-V without its VV10 term, in PySCF, with all electrons in x2c-TZVPPall and diffuse functions. The polarisability is the electronic part alone, from the dipole in small static fields."}, "checks_against_measurements": ["On 1 measured peak cross section of a transition metal's compound, BEB on Hartree–Fock's levels is off by 0.30 Å² (2.0%), but that is too few to judge. BEB on G₀W₀'s levels is off by 9.7%.", "The rates, and the cross sections away from the peak, aren't checked.", "On 23 measured first photoelectron bands of transition metals' compounds (mostly closed shells), G₀W₀ is off by a mean of 0.25 eV (2.6%) and at most 0.7 eV, which passes the limit of 5% that was set beforehand. Their deeper levels aren't checked.", "On 16 measured polarisabilities (of hydrides, halides, three metallocenes and OsO4), ωB97M-V is off by a mean of 0.31 Å³ (3.6%), which passes the limit of 6% that was set beforehand, as do its trends. It had no case like this one, so this counts as unchecked."], "vertical_ionisation_energy_eV": {"ωB97M-V": 5.4, "PBE0-D3(BJ)": 5.38, "r²SCAN-D4": 5.39, "B2GP-PLYP-D3(BJ)": 5.32}, "Hartree–Fock_orbitals_[binding_eV,kinetic_eV,electrons]": [[6.5, 25.9, 1, "moved to the ionisation energy"], [8.9, 38.2, 1], [9.2, 39.0, 2], [9.5, 39.3, 1], [10.2, 36.2, 1], [10.5, 38.1, 1], [12.1, 43.0, 4], [13.7, 34.2, 2], [13.7, 41.0, 2], [14.1, 34.9, 2], [14.6, 27.3, 4], [16.1, 34.0, 4], [16.6, 25.9, 4], [16.7, 31.6, 4], [17.2, 27.8, 2], [22.2, 39.9, 4], [25.7, 36.7, 4], [29.2, 50.1, 2], [31.6, 47.1, 4], [39.0, 41.9, 1], [40.6, 40.1, 5], [67.4, 27.6, 2], [306.1, 436.0, 8], [422.1, 601.9, 6]], "BEB_cross_section_Å²": {"8 eV": 0.843, "10 eV": 1.58, "12 eV": 2.74, "15 eV": 4.89, "20 eV": 9.56, "30 eV": 16.4, "50 eV": 22.1, "70 eV": 23.3, "100 eV": 22.6, "200 eV": 18.0, "500 eV": 10.5, "1000 eV": 6.39}, "its_peak": {"eV": 74, "Å²": 23.3}, "BEB_rate_coefficient_for_Maxwellian_electrons_m³_per_s": {"kT = 2 eV": {"value": 2.3e-15, "with_the_methods'_highest_and_lowest_ionisation_energies": [2.3e-15, 2.4e-15]}, "kT = 3 eV": {"value": 9.7e-15, "with_the_methods'_highest_and_lowest_ionisation_energies": [9.7e-15, 1e-14]}, "kT = 5 eV": {"value": 4.2e-14, "with_the_methods'_highest_and_lowest_ionisation_energies": [4.2e-14, 4.3e-14]}, "kT = 10 eV": {"value": 1.8e-13, "with_the_methods'_highest_and_lowest_ionisation_energies": [1.8e-13, 1.8e-13]}}, "on_G₀W₀'s_levels": {"G₀W₀_levels_[binding_eV,kinetic_eV,electrons,make-up]": [[5.5, 25.2, 1, "66% Zr 4d, 32% Zr 5s"], [8.1, 40.4, 2, "74% N 2p"], [8.5, 39.4, 2, "60% N 2p"], [9.3, 38.1, 2, "84% N 2p"], [10.9, 44.7, 4, "46% N 2p"], [12.3, 43.7, 2, "64% N 2p"], [12.9, 34.7, 2, "53% C 2p, 33% H 1s"], [13.2, 33.7, 2, "48% C 2p, 32% H 1s"], [13.8, 28.0, 4, "59% C 2p, 38% H 1s"], [15.0, 35.3, 4, "46% C 2p, 30% N 2p"], [15.3, 26.3, 4, "52% C 2p, 26% H 1s"], [15.3, 31.1, 2, "44% C 2p, 25% H 1s"], [15.7, 33.1, 2, "53% N 2p, 32% H 1s"], [15.8, 27.8, 2, "48% C 2p, 24% H 1s"], [19.7, 41.0, 4, "32% H 1s, 24% C 2p"], [22.8, 37.9, 4, "48% C 2s, 32% H 1s"], [25.1, 50.8, 2, "60% N 2s, 30% H 1s"], [26.9, 47.7, 4, "40% N 2s, 28% C 2s"], [34.5, 41.4, 1, "99% Zr 4p"], [35.6, 40.1, 5, "95% Zr 4p"], [59.3, 27.7, 2, "96% Zr 4s", "DFT's"], [280.1, 435.5, 8, "99% C 1s", "DFT's"], [391.1, 601.4, 6, "100% N 1s", "DFT's"]], "BEB_cross_section_Å²": {"8 eV": 0.812, "10 eV": 2.04, "12 eV": 3.6, "15 eV": 6.39, "20 eV": 12.0, "30 eV": 19.7, "50 eV": 25.7, "70 eV": 26.7, "100 eV": 25.7, "200 eV": 20.2, "500 eV": 11.8, "1000 eV": 7.1}, "its_peak": {"eV": 70, "Å²": 26.7}, "BEB_rate_coefficient_for_Maxwellian_electrons_m³_per_s": {"kT = 2 eV": 2.7e-15, "kT = 3 eV": 1.2e-14, "kT = 5 eV": 5.2e-14, "kT = 10 eV": 2.2e-13}, "agreement": "Its first level, at 5.47 eV, is 1% above ωB97M-V's vertical ionisation energy. Its peak is 15% above that on Hartree–Fock's levels, and its rate at kT = 3 eV is 24% above theirs."}, "in_ωB97M-V": {"dipole_moment_D": 0.15, "mean_polarisability_Å³": 20.8}, "atoms_in_ωB97X-D3(BJ)_Å": "Zr 0.000 0.000 0.000; N 0.011 0.520 1.991; H 0.420 1.356 2.390; H -0.391 -0.011 2.753; C 1.466 2.465 -0.816; N 0.876 1.250 -1.344; C 1.014 1.127 -2.778; H 1.337 2.515 0.281; H 2.553 2.522 -1.018; H 0.995 3.374 -1.240; H 0.552 0.191 -3.133; H 2.077 1.111 -3.090; H 0.522 1.963 -3.313; C -1.028 -2.347 -1.858; N -0.885 -1.746 -0.551; C -1.477 -2.539 0.509; H -0.565 -1.711 -2.631; H -2.092 -2.483 -2.136; H -0.539 -3.340 -1.912; H -2.565 -2.687 0.361; H -1.349 -2.038 1.486; H -1.008 -3.538 0.592", "run_times": ["ωB97X-D3(BJ) relaxations of a neutral species, with its vibrations, and its single points in four functionals and with spin–orbit coupling, and its ions at that structure, its Hartree–Fock orbitals and its dipole in small fields, in PySCF (22 atoms): 3,223 s on 8 vCPUs (AMD EPYC).", "ωB97X-D3(BJ) single points of a neutral and its cation, with the neutral's Hartree–Fock orbitals and G0W0 levels, in PySCF (22 atoms): 293 s on 8 vCPUs (Intel Xeon)."]}